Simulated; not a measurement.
{"formula": "Ag8SnSe6", "space_group": "Pmn2_1", "property": "the gap, split-off energies, and Rashba and valley splittings of an insulator", "method": {"name": "a study of the band edges with spin–orbit coupling, starting from the crystal as relaxed in r²SCAN", "program": "dft", "settings": {"functional": "r2SCAN"}, "run_in": "r²SCAN with spin–orbit coupling", "as_run": ["The DFT code calculated the crystal again in r²SCAN with spin–orbit coupling, self-consistently and with no atom moved."], "in_general": "The DFT code finds the band edges self-consistently with spin–orbit coupling, on the ground state's structure. A Rashba or other linear coefficient is half the slope at which the spins' branches part, from where time reversal joins them. In r²SCAN, split-off energies lie typically 5% under the measurements in Carrier and Wei (arXiv:cond-mat/0403409). One giant Rashba splitting matches Sakano's photoemission (arXiv:1205.3005). The gaps are too narrow. The DFT code gives the levels and spins. Our own scripts take their differences and slopes, and take the crystal field out of a split-off energy by Hopfield's model."}, "notes": ["The DFT code calculated the crystal again in r²SCAN with spin–orbit coupling, self-consistently and with no atom moved."], "structure": {"cell": {"a": 8.057, "b": 7.843, "c": 11.028}, "sites": [["Ag", "2a", 0, 0.1224, 0], ["Ag", "2a", 0, 0.2096, 0.4288], ["Ag", "4b", 0.2181, 0.6663, 0.0978], ["Ag", "4b", 0.212, 0.612, 0.8244], ["Ag", "4b", 0.1921, 0.0338, 0.2226], ["Sn", "2a", 0, 0.7486, 0.475], ["Se", "2a", 0, 0.3128, 0.2031], ["Se", "2a", 0, 0.5007, 0.6225], ["Se", "2a", 0, 0.7915, 0.9561], ["Se", "2a", 0, 1.0051, 0.613], ["Se", "4b", 0.2405, 0.2538, 0.8479]], "relaxed_in": "r²SCAN", "starting_structure": "a measured one from the Crystallography Open Database"}, "values": {"band_gap_with_spin–orbit_coupling_in_r²SCAN_in_eV": 0.35, "split-off_energy_of_the_valence_edge_in_r²SCAN_in_eV": null, "spin_splitting_at_the_valence_edge_in_r²SCAN_in_meV": 71, "linear_coefficient_of_the_valence_edge's_spin_splitting_in_r²SCAN_in_eV_Å": 0.63, "share_of_Rashba's_pattern_in_the_valence_edge's_spins_in_r²SCAN_in_%": 55, "share_of_the_valence_edge's_spins_on_one_axis_in_r²SCAN_in_%": 100, "overall_share_of_the_valence_edge's_spins_on_one_axis_in_r²SCAN_in_%": 100, "split-off_energy_of_the_conduction_edge_in_r²SCAN_in_eV": null, "spin_splitting_at_the_conduction_edge_in_r²SCAN_in_meV": 0, "linear_coefficient_of_the_conduction_edge's_spin_splitting_in_r²SCAN_in_eV_Å": 0.18, "share_of_Rashba's_pattern_in_the_conduction_edge's_spins_in_r²SCAN_in_%": 71, "share_of_the_conduction_edge's_spins_on_one_axis_in_r²SCAN_in_%": 95, "overall_share_of_the_conduction_edge's_spins_on_one_axis_in_r²SCAN_in_%": 95, "valley_splitting_of_the_valence_edge_in_r²SCAN_in_meV": 0}, "notes_on_the_results": {"notes": ["Band gap with the coupling: 0.35 eV, indirect, from a point near k = (0.17, 0.12, 0) to Γ, against 0.37 eV without it. At the conduction edge's k-point the direct gap is only 11 meV wider. Here k is in the reciprocal axes of the conventional cell.", "Without the coupling, neither edge is a threefold level that lies clear of the other bands, so no split-off energy is given.", "Spins at the valence edge: the band's two branches lie 71 meV apart. The edge lies 0.164 Å⁻¹ from Γ, where time reversal makes them meet, and 11 meV higher than the band there. Near Γ they part by 2αk, with a linear coefficient α of 0.63 eV Å along [0 1 0] and next to nothing across it. The edge's offset is partly in a direction with less splitting, and parts the levels only as 0.100 Å⁻¹ would at the largest α. The spins keep mostly to one axis, along [1 0 0]. Their component along it makes up 100% of their squared length, with each direction of k weighted by its splitting squared. Rashba's pattern makes up 55% of the spins' squared length, with the same weights.", "Spins at the conduction edge: the band's two branches lie within 1 meV of each other. Near Γ they part by 2αk, with a linear coefficient α of 0.18 eV Å along [0 1 0] and next to nothing across it. The spins keep mostly to one axis, along [1 0 0]. Their component along it makes up 95% of their squared length, with each direction of k weighted by its splitting squared. Rashba's pattern makes up 71% of the spins' squared length, with the same weights."]}, "run_times": {"this_calculation": ["r²SCAN+SOC single point with band energies (30 atoms, 24 k-points, with a search for the band edges over many further k-points): 5.3 min on 16 vCPUs (AMD EPYC)."]}}